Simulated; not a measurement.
{"formula": "KSrPS4", "space_group": "Pnma", "property": "band gap", "method": {"name": "HSE06, without phonons or spin–orbit coupling, but for the values that name the coupling", "program": "dft", "known_error": "In our tests on 150 semiconductors to which it gave 1 to 4 eV, HSE06 missed the measured gap by 0.3 eV on average, and was up to about 1 eV too narrow in ionic ones."}, "notes": ["HSE06's band edges were sought on its k-mesh, at points where the ground state's bands lie at or near their edges, and where its own levels pointed to a narrower gap. So a place that symmetry doesn't fix is usually taken from those bands, and is only rough.", "Coordinates of k are in the reciprocal axes of the conventional cell."], "structure": {"cell": {"a": 16.677, "b": 6.62, "c": 6.549}, "sites": [["K", "4c", 0.2117, 0.25, 0.0235], ["Sr", "4c", 0.4768, 0.25, 0.21], ["P", "4c", 0.4014, 0.25, 0.7214], ["S", "4c", 0.0222, 0.25, 0.8435], ["S", "4c", 0.3305, 0.25, 0.4696], ["S", "8d", 0.1224, 0.5028, 0.3981]], "relaxed_in": "r²SCAN+rVV10", "starting_structure": "a measured one from the Crystallography Open Database"}, "values": {"band_gap_eV": 3.73, "gap_type": "indirect, but nearly direct", "valence_top_at": "near k = (0, 0, 0.35)", "conduction_bottom_at": "zone-boundary point k = (0, 0, 0.5)", "least_direct_gap_eV": 3.75, "least_direct_gap_at": "near k = (0, 0, 0.45)", "band_gap_with_spin_orbit_eV": 3.73}, "measured": ["Measured: band gap 3.92 eV (orthorhombic, TlEuPS4 type, powder, 300 K, UV-vis diffuse reflectance).", "Measured: band gap 3.84 eV (orthorhombic, TlEuPS4 type, powder, 300 K, UV-vis diffuse reflectance)."], "ground_state": {"method": "r²SCAN+rVV10", "program": "dft", "energy_above_hull_meV_per_atom": 0, "band_gap_eV": 2.99, "magnetic_order": "none"}, "notes_on_the_results": {"notes": ["At their nearest, the two edges' k-points lie 0.14 Å⁻¹ apart.", "Spin–orbit coupling doesn't change the gap in r²SCAN on this structure, and so is taken not to change HSE06's."]}, "run_times": {"this_property": ["HSE06 single point with band energies (28 atoms, 18 k-points, bands at 8 k-points): 43 s on 32 vCPUs (AMD EPYC).", "r²SCAN single point (28 atoms, 18 k-points): 15 s on 4 vCPUs (AMD EPYC).", "r²SCAN single point (28 atoms, 60 k-points): 12 s on 16 vCPUs (AMD EPYC).", "r²SCAN single point with band energies, 3 runs (28 atoms, 18 k-points): from 12 s (bands at 13 k-points) to 22 s (bands at 36 k-points) on 16 vCPUs (AMD EPYC), summing to 46 s.", "r²SCAN+SOC single point with band energies (28 atoms, 18 k-points, with a search for the band edges over many further k-points): 39 s on 16 vCPUs (Intel Xeon).", "Together these used 50 vCPU-minutes.", "Of these, the runs added for a study of the band edges with spin–orbit coupling (methods run: r²SCAN, r²SCAN+SOC) used 27 vCPU-minutes.", "A calculation may also rest on runs that weren't added for it."]}}